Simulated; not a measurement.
{"formula": "C18H18N2O6", "space_group": "P-1", "property": "band gap", "method": {"name": "HSE06, without phonons or spin–orbit coupling, but for the values that name the coupling", "program": "dft", "known_error": "In our tests on crystals of molecules or rare-gas atoms, HSE06's gap was 2 to 4.6 eV narrower than our G₀W₀'s and 3.8 narrower than one measured band gap, though 0.3 above one edge of absorption."}, "notes": ["Coordinates of k are in the reciprocal axes of the conventional cell."], "structure": {"cell": {"a": 3.672, "b": 8.564, "c": 12.745, "alpha": 86.95, "beta": 89.36, "gamma": 82.51}, "sites": [["C", "2i", 0.0605, 0.2682, 0.2617], ["C", "2i", 0.0833, 0.4166, 0.7923], ["C", "2i", 0.14, 0.3831, 0.3273], ["C", "2i", 0.1055, 0.6841, 0.8348], ["C", "2i", 0.1738, 0.5234, 0.8624], ["C", "2i", 0.1508, 0.972, 0.8745], ["C", "2i", 0.2237, 0.8008, 0.9072], ["C", "2i", 0.3394, 0.841, 0.4173], ["C", "2i", 0.4205, 0.9346, 0.5069], ["H", "2i", 0.1276, 0.1444, 0.286], ["H", "2i", 0.1435, -0.0107, 0.1334], ["H", "2i", 0.1349, 0.2905, 0.8098], ["H", "2i", 0.1599, 0.6441, 0.3821], ["H", "2i", 0.2634, 0.3533, 0.4039], ["H", "2i", 0.3016, 0.4813, 0.9365], ["H", "2i", 0.2649, 0.042, 0.9316], ["H", "2i", 0.2692, 0.9951, 0.7969], ["H", "2i", 0.3468, 0.8929, 0.5852], ["O", "2i", 0.2224, 0.7076, 0.4483], ["O", "2i", 0.3771, 0.8854, 0.3254], ["O", "2i", 0.3837, 0.7535, 0.9885], ["N", "2i", 0.0669, 0.5369, 0.3011]], "relaxed_in": "r²SCAN+rVV10", "starting_structure": "a measured one from the Crystallography Open Database"}, "values": {"band_gap_eV": 4.03, "gap_type": "direct", "valence_top_at": "Γ", "conduction_bottom_at": "Γ", "least_direct_gap_eV": 4.03, "band_gap_with_spin_orbit_eV": 4.03}, "ground_state": {"method": "r²SCAN+rVV10", "program": "dft", "energy_above_hull_meV_per_atom": 214, "band_gap_eV": 2.77, "magnetic_order": "none"}, "notes_on_the_results": {"notes": ["The valence bands are as high at the zone-boundary point k = (0, 0.5, 0), to within 0.01 eV.", "Spin–orbit coupling doesn't change the gap in r²SCAN on this structure, and so is taken not to change HSE06's.", "The remaining notes are on the crystal's structure and ground state.", "Its volume ends 10% smaller than in the measured structure from which it began. The calculation leaves out thermal and zero-point expansion."]}, "run_times": {"this_property": ["HSE06 single point with band energies (44 atoms, 24 k-points, bands at 5 k-points): 40 s on 16 vCPUs (Intel Xeon).", "r²SCAN single point, 2 runs (44 atoms): 7 s (24 k-points) and 21 s (108 k-points) on 16 vCPUs (Intel Xeon).", "r²SCAN single point with band energies, 2 runs (44 atoms, 24 k-points): 11 s (bands at 14 k-points) and 15 s (bands at 92 k-points) on 16 vCPUs (Intel Xeon).", "r²SCAN+SOC single point with band energies (44 atoms, 24 k-points, with a search for the band edges over many further k-points): 36 s on 16 vCPUs (Intel Xeon).", "Together these used 35 vCPU-minutes.", "Of these, the runs added for a study of the band edges with spin–orbit coupling (methods run: r²SCAN, r²SCAN+SOC) used 24 vCPU-minutes.", "A calculation may also rest on runs that weren't added for it."]}}